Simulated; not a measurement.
{"formula": "NaNi4(CO3)3(OH)3·3H2O", "space_group": "P6_3", "property": "Bader charges", "method": {"name": "r²SCAN+U+rVV10 (U = 2.4 eV on Ni), with Bader's analysis of the density", "program": "our DFT code", "known_error": "In our tests on over 100 crystals, our DFT code's and VASP's mean charges of an element differed by 0.01 e in the median, and by about 0.3 e at most, in perchlorates, where our DFT code's match a calculation with all the electrons."}, "notes": ["A Bader charge is not an oxidation state: in a salt it's usually smaller, and in an alloy it also counts how the atoms share the space.", "Our own script averages the atoms' charges, and gives any maximum of the density on a bond between two like atoms of a non-metal or metalloid to those atoms.", "The remaining notes are on the crystal's structure and ground state.", "In our tests on oxides of divalent Mn or Ni, the gap in r²SCAN with a U was mostly too narrow, by up to 1.8 eV.", "r²SCAN+U+rVV10 can choose the wrong magnetic order, or give one to a crystal that really has none."], "structure": {"cell": {"a": 10.269, "c": 6.051}, "sites": [["Na", "2a", 0, 0, -0.0108], ["Ni", "2b", "1/3", "2/3", 0.2281], ["Ni", "6c", 0.0024, 0.4878, 0.1165], ["H", "6c", 0.0288, 0.2399, 0.2111], ["H", "6c", 0.0825, 0.8044, 0.2358], ["H", "6c", 0.1628, 0.4437, 0.4334], ["C", "6c", 0.2175, 0.7817, 0.8586], ["O", "6c", 0.0859, 0.4216, 0.8578], ["O", "6c", 0.0925, 0.1966, 0.2413], ["O", "6c", 0.139, 0.5187, 0.381], ["O", "6c", 0.1368, 0.7343, 0.6851], ["O", "6c", 0.1823, 0.7019, 0.0369]], "relaxed_in": "r²SCAN+U+rVV10 (U = 2.4 eV on Ni)", "starting_structure": "a calculated one from the Materials Project"}, "values": {"mean_charges_e": {"Na": 0.89, "Ni": 1.38, "H": 0.61, "C": 2.36, "O": -1.27}, "mean_basin_volumes_Å3": {"Na": 7.7, "Ni": 8.9, "H": 1.9, "C": 3.4, "O": 13.7}}, "ground_state": {"method": "r²SCAN+U+rVV10", "program": "our DFT code", "energy_above_hull_meV_per_atom": 6, "magnetic_order": "antiferromagnetic"}, "run_times": {"this_property": ["Our DFT code, r²SCAN+U+rVV10 single point with Bader charges (64 atoms, 96 k-points, spin-polarised): 2.4 min on 16 vCPUs (AMD EPYC)."]}}